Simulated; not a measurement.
{"formula": "Ra2ZnBi2", "space_group": "Ibam", "property": "electric field gradients and quadrupole couplings", "method": {"name": "r²SCAN+rVV10", "program": "dft", "known_error": "In our tests on 74 crystals, 83 quadrupole couplings of various elements lay typically 10% from the measured ones, and within 25% four times in five, though small ones can be far off."}, "notes": ["The gradients are for atoms at rest. Vzz is the tensor's principal value of largest size. A coupling is the size of eQVzz/h, for the isotope's tabulated quadrupole moment Q (Stone, IAEA, INDC(NDS)-0833, 2021, and for Bi arXiv:2503.19488). The gradients are calculated with harder PAW data than usual, which can change the gradients at elements other than Bi by about a tenth.", "Spin–orbit coupling is left out, which can move the gradients at and beside Bi. In our tests it moved some heavy elements' by next to nothing, and Bi's in Bi₂Se₃ by over half.", "The remaining notes are on the crystal's structure and ground state.", "Nearly all the compounds of Ra from which the hull is built are copies of like elements' compounds, so a missing competing phase is likelier than usual.", "The ground state's two gaps alone don't show whether spin–orbit coupling has inverted the bands.", "Without spin–orbit coupling, the gap in r²SCAN+rVV10 of a compound of Pb, Bi or Po can be far wider than the real one, as it is in PbTe and Bi₂Te₃.", "With spin–orbit coupling a gap in r²SCAN+rVV10 is usually too narrow, unless the bands are inverted, so it needn't be nearer the real one than the gap without."], "caution": "Some of these results are doubtful; see the notes after them.", "structure": {"cell": {"a": 7.483, "b": 14.729, "c": 7.229}, "sites": [["Ra", "8j", 0.2036, 0.3637, 0], ["Zn", "4a", 0, 0, 0.25], ["Bi", "8j", 0.2026, 0.1101, 0]], "relaxed_in": "r²SCAN+rVV10", "starting_structure": "a guess, made by putting other elements into another crystal's structure, with its cell estimated from like compounds, by learned potentials and a fit to DFT's volumes"}, "values": {"sites": {"Ra": {"Vzz_1e21_V_per_m2": 8.04, "asymmetry": 0.87}, "Zn": {"Vzz_1e21_V_per_m2": 0.41, "asymmetry": 0.62, "isotope": "67Zn", "quadrupole_coupling_size_MHz": 1.22, "highest_NQR_line_MHz": 0.345}, "Bi": {"Vzz_1e21_V_per_m2": -33.7, "asymmetry": 0.13, "Vzz_axis": "at 89° to its shortest bond (to Zn)", "isotope": "209Bi", "quadrupole_coupling_size_MHz": 344, "highest_NQR_line_MHz": 57.3}}}, "ground_state": {"method": "r²SCAN+rVV10", "program": "dft", "energy_above_hull_meV_per_atom": 0, "magnetic_order": "none"}, "notes_on_the_results": {"notes": ["Among the atoms of Bi, Vzz lies along 2 different directions.", "By Löwdin's projections, Bi's p orbital along the axis of Vzz holds 1.40 electrons, and the two across it 1.31 each on average. These counts move charge from anions to cations, so they compare only between sites with like neighbours, and to about 0.03 electron. In our tests an imbalance of under 0.2 electron followed the gradient poorly.", "Where the asymmetry is near 1, Vzz's sign and axis say little."]}, "run_times": {"this_property": ["r²SCAN+rVV10 single point with electric field gradients (10 atoms, 96 k-points, 800 eV cutoff): 2.3 min on 4 vCPUs (Intel Xeon).", "r²SCAN+rVV10 single point (10 atoms, 96 k-points): 1.8 min on 4 vCPUs (Intel Xeon).", "Together these used 16 vCPU-minutes."]}}